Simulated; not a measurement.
{"title": "On bare bixbyite Sc₂O₃(111), one Sc atom takes 2 CH₃COO", "sort": "removal by an acid", "process": "A model of a step in thermal atomic layer etching. Materials and reagents are varied systematically, so this pair needn't be a known or workable etch.", "surface": "bare bixbyite Sc₂O₃(111). The reacting atom is one of the top Sc atoms, chosen for its low coordination. It starts with 5 O as neighbours.", "notation": "Each energy is that of its equation's right side less the left, so it's negative where energy is released. What isn't in square brackets is a gas.", "series": [{"series": "On oxides, a metal atom takes 2 CH₃COO", "what_changes": "the surface", "here": "bare bixbyite Sc₂O₃(111)"}, {"series": "On the (111) face of a bixbyite oxide, a metal atom takes 2 CH₃COO", "what_changes": "the compound", "here": "Sc₂O₃"}, {"series": "On bare bixbyite Sc₂O₃(111), one Sc atom takes 2 of an anionic ligand", "what_changes": "the ligand", "here": "CH₃COO"}, {"series": "On bare bixbyite Sc₂O₃(111), one Sc atom takes one CH₃COO after another", "what_changes": "their number", "here": 2}], "method": {"slab": "The slab was cut from the crystal, at r²SCAN+rVV10's lattice, as a stoichiometric and nonpolar one whose ending the learned potential PET-MAD chose. Both its sides were relaxed in r²SCAN+rVV10 before its lowest atoms were held. For this record DFT relaxed all but the 34 held atoms of the slab's 120 (Sc₄₈O₇₂), in a periodic cell of 13.88 by 13.88 Å at 60° (1.67 nm²) that is 27.5 Å high.", "dft": "Plane-wave PAW DFT in our DFT code, with a cutoff of 570 eV (around which the plane waves fade out), the Γ point alone, Gaussian smearing of 0.02 eV and a dipole correction. Each gas is one molecule in a box, at the same cutoff. Structures were converged on r²SCAN+rVV10's own forces, to 0.03 eV/Å unless a doubt says otherwise, by our optimiser, in which a learned potential only chooses the next point. Each energy is then a single point with a search for lower electronic states, magnetic ones included. The values in HSE06-D3(BJ), rev-vdW-DF2, RPBE and ωB97M-V are such single points on r²SCAN+rVV10's structures, and not those methods' own minima or saddles. RPBE has no dispersion term, so can put a state that dispersion binds, as it does a large adsorbed molecule, far too high.", "search": "Each changed surface was searched with the potential PET-MAD-S 1.6, learned from r²SCAN without spin, with D3(BJ) added, in 432 to 1008 relaxations from random starts, short hot dynamics, ligands placed anew, hops of anions and hops of protons. Only forms in which every ligand is whole and bonded to the reacting atom, and no other metal atom has moved by over 1.6 Å, were counted. Those counts include a deeper search, from new starts and with more moves of anions, for the surface with 1 CH₃COO on its Sc atom and 1 H on its O atoms and the surface with 2 CH₃COO on its Sc atom and 2 H on its O atoms. Molecules' shapes and spins were searched with the learned potential OrbMol-v2. DFT relaxed the lowest one or few of each, and its own lowest is given. A lower form may exist."}, "known_errors": ["This sort missed our check against whether acetylacetone etches oxide powders continuously, a little or not at all, which tests only an order. Over 9 cases, the energy of an atom's whole removal from one flat face in r²SCAN+rVV10 put 7 of 20 like pairs (35%) in the measured order, where the mark was 75% and chance gives 50%. So these energies alone don't tell which oxides an acid etches. No other acid was tested. Split afterwards, 4 of 6 pairs of one valence were right, but only 3 of the other 14. The likely reason is that these energies lack the entropy of the gas that is used up, and so favour a metal that takes more ligands.", "A search with twice the effort and another seed led DFT to a form of one of the changed surfaces over 0.1 eV lower in 11 of 46 repeated cases (by up to 1.33 eV). Those repeats were made without any deeper search. On halides, slabs with 1.5 to 2.1 times the atoms changed 12 cases' energies by 0.076 eV on average (2.1% of their mean size), and by at most 0.22. VASP, on the same structures and where it found the same total moments, changed 26 cases' energies by 0.035 eV on average (1.3% of their mean size), and by at most 0.18. A finer k-mesh changed 24 cases' energies by 0.007 eV on average (0.2% of their mean size), and by at most 0.08.", "With two or more ligands on the atom, one search alone can miss a far lower form. ", "Molecules and crystals passed our check of the changes between like cases, against measured or tabulated enthalpies, which include the vibrations that these energies lack. r²SCAN+rVV10's mean errors, with their shares of the enthalpies' mean size, were 0.17 eV (5%) for 19 sublimations of halides, 0.10 eV (9%) for 13 gaseous dimers and adducts, 0.31 eV (33%) for 9 gas reactions that each exchange two to four F for Cl (half of it from InF₃ alone) and 0.33 eV (35%) for 4 reactions that form gaseous acetylacetonates. In the first two groups its values mostly lie above the enthalpies. On r²SCAN+rVV10's structures the four shares were 4, 8, 50 and 52% in HSE06-D3(BJ); 11, 10, 39 and 46% in rev-vdW-DF2; 43, 42, 41 and 53% in RPBE; 4, 5, 35 and 24% in ωB97M-V.", "Energies are electronic ones, extrapolated to no smearing, with no zero-point, thermal or entropy terms and no spin–orbit coupling. They hold for this slab and coverage, and the slab's size wasn't varied for this case.", "These are differences between minima. No barrier was calculated, nor any decomposition of the ligands, and each gas is the one written molecule, though some would condense or form larger ones."], "values": [{"quantity": "energy to take up the last ligand from its acid", "definition": "[the surface with 1 CH₃COO on its Sc atom and 1 H on its O atoms] + CH₃COOH → [the surface with 2 CH₃COO on its Sc atom and 2 H on its O atoms]", "eV": {"r²SCAN+rVV10": -2.18, "HSE06-D3(BJ)": -2.14, "rev-vdW-DF2": -1.92, "RPBE": -1.14, "ωB97M-V": -2.26}, "agreement": "The 4 methods with dispersion agree on the sign, and span 0.34 eV, or 16% of r²SCAN+rVV10's value. RPBE, without dispersion, has the same sign as r²SCAN+rVV10."}], "notes": ["In the search for the surface with 1 CH₃COO on its Sc atom and 1 H on its O atoms, the learned potential met a form 0.61 eV below its own lowest, in which a ligand was no longer bonded to the reacting atom, and which DFT didn't calculate. That form was passed over, so the state may be metastable.", "In the search for the surface with 2 CH₃COO on its Sc atom and 2 H on its O atoms, the learned potential met a form 0.47 eV below its own lowest, in which a ligand was no longer bonded to the reacting atom, and which DFT didn't calculate. That form was passed over, so the state may be metastable.", "With 2 CH₃COO, 1 of the surface's own O has changed site. That state's energy includes this, on which the methods can differ much."], "states": {"about": "All of these are r²SCAN+rVV10's, unless a key names another method. An atom's number is its place in the cell, and a bonded neighbour is any atom within about 1.3 times the sum of the covalent radii. A slab's gap and edges are those of the whole thin slab at its k-points, surface states and underside included, so they aren't the material's own. The dipole is the whole cell's, and is positive where its positive end is on top. Numbers differ from state to state. Positions are those of the reacting atom, its ligands and their bonded neighbours, or of the atoms around a vacancy, with the vacuum along +z.", "each": [{"state": "the starting surface", "formula": "Sc₄₈O₇₂", "bonded_neighbours_Å": {"Sc23": "O100 2.03, O74 2.04, O104 2.08, O101 2.09, O83 2.23"}, "bonds_that_tie_it_to_the_surface_Å": {"Sc23": [2.03, 2.04, 2.08, 2.09, 2.23]}, "bader_charges_e": {"Sc23": 2.08}, "gap_eV": {"r²SCAN+rVV10": 4.13, "HSE06-D3(BJ)": 5.11}, "band_edges_from_the_vacuum_eV": {"r²SCAN+rVV10": {"highest_filled": -6.4, "lowest_empty": -2.27}, "HSE06-D3(BJ)": {"highest_filled": -7.08, "lowest_empty": -1.97}}, "dipole_e_Å": 0.0, "positions_Å": "Sc23 18.87 11.12 12.78; O74 19.23 11.01 10.78; O83 17.01 12.08 12.01; O100 17.41 9.79 13.26; O101 19.23 13.15 13.15; O104 20.63 10.08 13.15"}, {"state": "the surface with 1 CH₃COO on its Sc atom and 1 H on its O atoms", "formula": "Sc₄₈C₂H₄O₇₄", "other_starts_relaxed_by_dft_lie_higher_by_eV": [0.0, 0.0, 0.09], "bonded_neighbours_Å": {"Sc23": "O100 2.02, O104 2.09, O101 2.12, O74 2.16, O121 2.21, O83 2.27", "H128": "O97 0.96"}, "bonds_that_tie_it_to_the_surface_Å": {"Sc23": [2.02, 2.09, 2.12, 2.16, 2.27]}, "ligands'_bonds_to_metal_atoms_Å": ["CH₃COO: O121–Sc23 2.21, O124–Sc22 2.13"], "rise_from_its_starting_place_Å": 0.14, "bader_charges_e": {"Sc23": 2.12, "O121": -1.29, "O124": -1.31, "sum over the ligands": -0.8}, "gap_eV": {"r²SCAN+rVV10": 4.14, "HSE06-D3(BJ)": 5.12}, "dipole_e_Å": 0.26}, {"state": "the surface with 2 CH₃COO on its Sc atom and 2 H on its O atoms", "formula": "Sc₄₈C₄H₈O₇₆", "other_starts_relaxed_by_dft_lie_higher_by_eV": [0.15, 0.16, 1.35, 1.45, 1.45], "bonded_neighbours_Å": {"Sc23": "O100 2.04, O83 2.06, O101 2.06, O74 2.11, O124 2.23, O130 2.33", "H128": "O104 0.96", "H129": "O99 0.96"}, "bonds_that_tie_it_to_the_surface_Å": {"Sc23": [2.04, 2.06, 2.06, 2.11]}, "ligands'_bonds_to_metal_atoms_Å": ["CH₃COO: O121–Sc27 2.15, O124–Sc23 2.23", "CH₃COO: O130–Sc23 2.33, O130–Sc43 2.31, O133–Sc37 2.24"], "rise_from_its_starting_place_Å": 0.1, "bader_charges_e": {"Sc23": 2.1, "O121": -1.31, "O124": -1.29, "O130": -1.34, "O133": -1.26, "sum over the ligands": -1.61}, "gap_eV": {"r²SCAN+rVV10": 4.0, "HSE06-D3(BJ)": 5.13}, "band_edges_from_the_vacuum_eV": {"r²SCAN+rVV10": {"highest_filled": -5.81, "lowest_empty": -1.81}, "HSE06-D3(BJ)": {"highest_filled": -6.49, "lowest_empty": -1.35}}, "dipole_e_Å": 0.55, "positions_Å": "Sc23 18.67 11.26 12.88; Sc27 17.37 14.07 12.69; Sc37 20.78 7.80 12.61; Sc43 22.71 10.90 12.76; O74 19.29 10.99 10.88; O83 16.99 12.04 11.98; O99 15.54 7.08 13.74; O100 17.37 9.72 13.18; O101 19.22 13.24 13.02; O104 17.19 4.14 13.87; O121 16.62 13.31 14.56; C122 17.24 12.53 15.36; C123 16.93 12.68 16.82; O124 18.07 11.67 15.00; H125 17.27 13.67 17.15; H126 15.85 12.66 16.97; H127 17.41 11.91 17.41; H128 17.31 4.16 14.83; H129 15.65 7.29 14.67; O130 20.65 10.28 13.61; C131 20.87 9.65 14.74; C132 20.82 10.43 16.00; O133 21.14 8.44 14.72; H134 21.45 11.32 15.90; H135 21.13 9.83 16.85; H136 19.80 10.80 16.12"}, {"state": "CH₃COOH", "formula": "C₂H₄O₂", "bonded_neighbours_Å": {"H1": "O2 0.97"}, "bader_charges_e": {"H1": 0.59, "O5": -1.23}}]}, "run_times": ["r²SCAN+rVV10 relaxation in our DFT code, with the learned potential PET-MAD choosing the steps, 12 runs (120 to 136 atoms): 40 to 254 s each on 16 vCPUs (AMD EPYC, Intel Xeon).", "r²SCAN+rVV10 single point in our DFT code, with a search for lower electronic states, 12 runs (120 to 136 atoms): 96 to 345 s each on 16 vCPUs (AMD EPYC, Intel Xeon, Intel Xeon 6975P-C).", "search for low forms with the learned potential PET-MAD and D3(BJ), 6 runs (122 to 136 atoms): 1,616 to 6,646 s each on 16 vCPUs (AMD EPYC, Intel Xeon).", "search for low forms with the learned potential PET-MAD and D3(BJ) (120 atoms): 2,030 s on 32 vCPUs (Intel Xeon).", "rev-vdW-DF2 single point in our DFT code, with a search for lower electronic states, 3 runs (120 to 136 atoms): 44 to 77 s each on 16 vCPUs (AMD EPYC).", "RPBE single point in our DFT code, with a search for lower electronic states, 3 runs (120 to 136 atoms): 34 to 111 s each on 16 vCPUs (AMD EPYC, Intel Xeon).", "HSE06-D3(BJ) single point in our DFT code, with a search for lower electronic states (120 atoms): 22 s on one H200.", "ωB97M-V single point in our DFT code, with a search for lower electronic states (120 atoms): 44 s on one H200.", "HSE06-D3(BJ) single point in our DFT code, with a search for lower electronic states, 2 runs (128 to 136 atoms): 23 to 24 s each on one H100.", "ωB97M-V single point in our DFT code, with a search for lower electronic states, 2 runs (128 to 136 atoms): 54 to 55 s each on one H100.", "search for a molecule's low forms with the learned potential OrbMol-v2 (8 atoms): 14 s on 8 vCPUs (Intel Xeon).", "r²SCAN+rVV10 relaxation of a molecule in our DFT code, with the learned potential OrbMol-v2 choosing the steps (8 atoms): 18 s on 16 vCPUs (AMD EPYC).", "r²SCAN+rVV10 single point of a molecule in our DFT code, with a search for lower electronic states (8 atoms): 40 s on 8 vCPUs (AMD EPYC).", "rev-vdW-DF2 single point of a molecule in our DFT code, with a search for lower electronic states (8 atoms): 25 s on 8 vCPUs (AMD EPYC).", "RPBE single point of a molecule in our DFT code, with a search for lower electronic states (8 atoms): 12 s on 8 vCPUs (AMD EPYC).", "HSE06-D3(BJ) single point of a molecule in our DFT code, with a search for lower electronic states (8 atoms): 28 s on 8 vCPUs (AMD EPYC).", "ωB97M-V single point of a molecule in our DFT code, with a search for lower electronic states (8 atoms): 117 s on 8 vCPUs (AMD EPYC)."]}